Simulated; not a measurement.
{"formula": "VFeNiGa", "space_group": "I-4m2", "property": "Bader charges", "method": {"name": "r²SCAN, with Bader's analysis of the density", "program": "our DFT code", "known_error": "In our tests on over 100 crystals, our DFT code's and VASP's mean charges of an element differed by 0.01 e in the median, and by about 0.3 e at most, in perchlorates, where our DFT code's match a calculation with all the electrons."}, "notes": ["A Bader charge is not an oxidation state: in a salt it's usually smaller, and in an alloy it also counts how the atoms share the space.", "Our own script averages the atoms' charges, and gives any maximum of the density on a bond between two like atoms of a non-metal or metalloid to those atoms.", "Electrons between the atoms, as in an electride, count as an atom's unless the density has a maximum there.", "The remaining notes are on the crystal's structure and ground state.", "r²SCAN puts the magnetic metals Cr, Fe and Co too low in energy beside many of their compounds, so one that has been made can seem unstable, most of all where that element is among its competing phases.", "r²SCAN can give a metal moments that are too large, or that the real one lacks, and can choose the wrong order."], "caution": "The crystal's structure or ground state is in some doubt; see the notes after the results.", "structure": {"cell": {"a": 4.062, "c": 5.824}, "sites": [["V", "2a", 0, 0, 0], ["Fe", "2c", 0, 0.5, 0.25], ["Ni", "2d", 0, 0.5, 0.75], ["Ga", "2b", 0, 0, 0.5]], "relaxed_in": "r²SCAN", "starting_structure": "a calculated one from the Alexandria database"}, "values": {"mean_charges_e": {"V": 0.99, "Fe": -0.31, "Ni": -0.63, "Ga": -0.05}, "mean_basin_volumes_Å3": {"V": 9.9, "Fe": 12.5, "Ni": 12.8, "Ga": 12.8}}, "ground_state": {"method": "r²SCAN", "program": "our DFT code", "energy_above_hull_meV_per_atom": 38, "magnetic_order": "antiferromagnetic"}, "notes_on_the_results": {"notes": ["The remaining notes are on the crystal's structure and ground state.", "The crystal's relaxation moved far from the starting structure.", "The crystal's structure is within 0.1 Å of space group F-43m."]}, "run_times": {"this_property": ["Our DFT code, r²SCAN single point with Bader charges (8 atoms, 2,048 k-points, spin-polarised): 84 s on 16 vCPUs (AMD EPYC)."]}}